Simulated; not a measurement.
{"formula": "AgAuAl2O4", "space_group": "P-6m2", "property": "spin–orbit splittings at the band edges", "method": {"name": "r²SCAN with spin–orbit coupling", "program": "dft", "known_error": "In our tests on 11 semiconductors with no atom heavier than tellurium, r²SCAN's split-off energies were typically 5% under the measured ones (in Carrier and Wei, arXiv:cond-mat/0403409), while its gaps are usually too narrow, and its spin splittings have had only one test against measurement (Sakano et al., arXiv:1205.3005)."}, "notes": ["The bands, and so the gap, were made self-consistent with spin–orbit coupling, with no atom moved.", "The remaining notes are on the crystal's structure and ground state.", "r²SCAN puts Cu's and Ag's filled d levels too high, so such a compound's gap is typically 0.8 to 1.5 eV too narrow, and can close."], "values": {"r²SCAN_gap_without_the_coupling_eV": 0.74, "r²SCAN_gap_with_the_coupling_eV": 0.64, "valence_top_at": "L", "conduction_bottom_at": "Γ", "valence_spin_splitting_meV": 0, "valence_spin_splitting_coefficient_α_eV_Å": "under 0.05", "conduction_spin_splitting_meV": 0, "conduction_spin_splitting_coefficient_α_eV_Å": "under 0.05"}, "structure": {"cell": {"a": 2.89, "c": 12.245}, "sites": [["Ag", "1a", 0, 0, 0], ["Au", "1d", "1/3", "2/3", 0.5], ["Al", "2i", "2/3", "1/3", 0.2501], ["O", "2g", 0, 0, 0.1723], ["O", "2h", "1/3", "2/3", 0.3273]], "relaxed_in": "r²SCAN", "starting_structure": "a calculated one from the Open Quantum Materials Database"}, "ground_state": {"method": "r²SCAN", "program": "dft", "energy_above_hull_meV_per_atom": 11, "magnetic_order": "none"}, "notes_on_the_results": {"notes": ["Without the coupling, neither edge is a threefold level that lies clear of the other bands, so no split-off energy is given.", "Spins at the valence edge: the band's two branches lie within 1 meV of each other. Near L they have no splitting that is linear in k, or one with a coefficient under 0.05 eV Å. The fit gives about 0.039, which is too small to be resolved here.", "Spins at the conduction edge: the band's two branches lie within 1 meV of each other. Near Γ they have no splitting that is linear in k, or one with a coefficient under 0.05 eV Å."]}, "run_times": {"this_property": ["r²SCAN+SOC single point with band energies (8 atoms, 243 k-points, with a search for the band edges over many further k-points): 12 s on 16 vCPUs (AMD EPYC)."]}}